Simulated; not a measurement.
{"formula": "Li5PuO6", "space_group": "C2/m", "property": "band gap", "method": {"name": "HSE06, without phonons or spin–orbit coupling", "program": "dft", "known_error": "We have no test on such magnets, and in our tests on four magnetic dioxides of actinides HSE06 missed the measured gap by 0.3 eV on average."}, "notes": ["The least direct gap is taken within one spin.", "HSE06's band edges were sought on its k-mesh, at points where the ground state's bands lie at or near their edges, and where its own levels pointed to a narrower gap. So a place that symmetry doesn't fix is usually taken from those bands, and is only rough.", "Spin–orbit coupling, which is left out, splits a partly filled f shell, and may change this gap markedly.", "Coordinates of k are in the reciprocal axes of the conventional cell.", "The remaining notes are on the crystal's structure and ground state.", "A partly filled 5f shell has several states in r²SCAN, and a calculation can end in one that is up to 0.1 eV per atom above the lowest, with another gap and another ranking of the magnetic orders.", "r²SCAN puts the filled 5f levels of plutonium too high and the empty ones too low, so the real gap may be much wider than r²SCAN's, as it was by 1.5 to 2 eV in our tests of three dioxides.", "r²SCAN can choose the wrong magnetic order, or give one to a crystal that really has none."], "caution": "The crystal's structure or ground state is in some doubt; see the notes after the results.", "structure": {"cell": {"a": 5.174, "b": 8.984, "c": 5.133, "beta": 109.44}, "sites": [["Li", "2a", 0, 0, 0], ["Li", "4g", 0, 0.3191, 0], ["Li", "4h", 0, 0.1674, 0.5], ["Pu", "2d", 0, 0.5, 0.5], ["O", "4i", 0.264, 0, 0.7302], ["O", "8j", 0.2374, 0.3422, 0.7424]], "relaxed_in": "r²SCAN", "starting_structure": "a calculated one from the Alexandria database"}, "values": {"band_gap_eV": 3.06, "gap_type": "between opposite spins", "valence_top_at": "near k = (0.4, 0.02, −0.39)", "conduction_bottom_at": "zone-boundary point k = (0, 0, 0.5)", "least_direct_gap_eV": 3.26, "least_direct_gap_at": "near k = (0.27, 0, −0.52)", "band_gap_with_spin_orbit_eV": null}, "ground_state": {"method": "r²SCAN", "program": "dft", "energy_above_hull_meV_per_atom": 0, "band_gap_eV": 1.83, "band_gap_with_spin_orbit_eV": 1.55, "magnetic_order": "ferromagnetic", "kind_of_order_is_decided_in_this_method": false}, "notes_on_the_results": {"notes": ["The valence top is in the minority spin, and the conduction bottom in the other.", "HSE06 with spin–orbit coupling isn't set up here for magnets. The change that the coupling makes in r²SCAN would leave a gap of 2.79 eV, but what it does to this partly filled shell there needn't hold in HSE06.", "The remaining notes are on the crystal's structure and ground state.", "The ground state's moments on plutonium are the spins alone, without the orbital moments that spin–orbit coupling brings. The real moments on plutonium, and their order, may be quite different, or they may vanish.", "The magnetic order is undecided, since the lowest states are too close to rank with confidence.", "The gap depends on the order: in r²SCAN and on the same k-points, another state, with opposed spins and no net moment, has a gap that is 0.10 eV wider."]}, "run_times": {"this_property": ["HSE06 single point with band energies, 2 runs (12 atoms, 4×4×4 k-mesh, bands at 3 k-points, spin-polarised): 90 to 91 s each on 16 vCPUs.", "PBEsol+U single point, 2 runs (12 atoms, 3×3×3 k-mesh, spin-polarised): 3 s each on 4 vCPUs (AMD EPYC).", "PBEsol+U search for the lowest filling of the orbitals (12 atoms, 3×3×3 k-mesh, spin-polarised, light settings): 19 s on 4 vCPUs (AMD EPYC).", "Together these used 50 vCPU-minutes."]}}